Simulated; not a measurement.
{"formula": "La3BeCrS7", "space_group": "P6_3", "property": "spontaneous polarisation and its reversal", "method": {"name": "r²SCAN, by the Berry phase along a path from a relaxed non-polar structure, at 0 K", "program": "The DFT code, with our own scripts for that structure, the path, the branch and the barrier", "known_error": "The error of these figures isn't known, since our tests against measurement counted no such run."}, "notes": ["Of six far references that were found, DFT was given only the two that a learned potential, PET-OMat, chose after relaxing each itself. No value here is the potential's.", "References were sought only in the crystal's primitive cell. An antipolar order that needs a larger cell wasn't tried, and could lie far lower, even below the crystal.", "The search can miss a real ferroelectric, as in our tests it did NaNO₂, which reverses by turning its groups.", "The remaining notes are on the crystal's structure and ground state.", "r²SCAN can choose the wrong magnetic order, or give one to a crystal that really has none."], "caution": "Some of these results are doubtful; see the notes after them.", "structure": {"cell": {"a": 10.161, "c": 6.004}, "sites": [["La", "6c", 0.1422, 0.3907, 0], ["Be", "2b", "1/3", "2/3", 0.4135], ["Cr", "2a", 0, 0, 0.3019], ["S", "2b", "1/3", "2/3", 0.7632], ["S", "6c", 0.0794, 0.2153, 0.5557], ["S", "6c", 0.1117, 0.5914, 0.2857]], "relaxed_in": "r²SCAN", "starting_structure": "a calculated one from the Materials Project"}, "values": {"spontaneous_polarisation_μC_per_cm2": null, "switching_barrier_upper_bound_meV_per_atom": null, "polar_well_depth_upper_bound_meV_per_atom": null, "ideal_switching_field_upper_bound_MV_per_cm": null}, "ground_state": {"method": "r²SCAN", "program": "dft", "energy_above_hull_meV_per_atom": 25, "magnetic_order": "antiferromagnetic"}, "notes_on_the_results": {"notes": ["This run failed a check, so its figures are only in these notes, as calculated, and aren't given as values. The route that was found is so long and so high that it says little of the crystal's own polarisation.", "The polarisation came out as 52.1 μC/cm², along +c. The polarisation is the change from the reference, a non-polar structure halfway to the reversed crystal, on the one branch that the Berry phase follows over 11 points of a path from there to the crystal, which are interpolated and not relaxed. It is the charge that this route carries, and one that moves other atoms, or turns whole molecules, can give another size or the opposite sign.", "Relaxed with its symmetry held, the reference has space group P6_3/m, and came out 165 meV per atom above the crystal.", "With its own axes and origin, it has a = 10.708 Å and c = 5.371 Å, with La at 6h (0.3882, 0.0962, 0.25), Be at 2c (1/3, 2/3, 0.25), Cr at 2b (0, 0, 0), S at 2d (2/3, 1/3, 0.25), S at 6h (0.0483, 0.8413, 0.25) and S at 6h (0.1147, 0.5817, 0.25).", "From the reference to the crystal, the crystal's sites move along the polarisation by La +0.61, Be +0.09, Cr +0.92, S1 −0.81, S2 +0.95 and S3 −0.68 Å, measured from the mean of the S atoms.", "Barrier to reversal: at most 170 meV per atom, at 70% of the way from the crystal to the reference. The points between the two are interpolated and not relaxed, so the hump may be far smaller or absent on a better path, and another route could be easier. Without the hump, the barrier would be the reference's own height.", "Ideal switching field: at most 77.9 MV/cm, from the path's steepest slope of the energy against the polarisation, with the whole crystal turning over at once. Real crystals switch at far lower fields, by moving the walls between domains, if they don't break down first.", "The path has a gap at every point that was calculated, and the reference's is 0.88 eV.", "Another reference, in space group P-1, lies 155 meV per atom above the crystal. It gives no polarisation, since it came out with no gap, or one under 0.15 eV, which in a magnet may be a failing of the calculation.", "The lowest reference did relax, but we give no depth for the polar well where a calculation on its route failed or is in doubt.", "The search found only far references, which take a large shear, or a shift of over 1.2 Å for some atom or 0.56 Å as a root mean square. A real crystal may well not switch by so long a route.", "The remaining notes are on the crystal's structure and ground state.", "Without a U, the gap in r²SCAN of a compound with moments on an open d shell can be several times too narrow."]}, "run_times": {"this_property": ["The learned potential PET-OMat, screening of polarisation-switching paths (24 atoms, 6 paths): 21 s on 4 vCPUs (Intel Xeon).", "r²SCAN relaxation, 4 runs (24 atoms, spin-polarised): from 19 s (54 k-points, 2 steps) to 2.3 min (80 k-points, 10 steps) on 16 vCPUs (AMD EPYC), summing to 4.3 min.", "r²SCAN single point, 2 runs (24 atoms, spin-polarised): 21 s (112 k-points) and 79 s (200 k-points) on 16 vCPUs (AMD EPYC).", "r²SCAN single point with band energies, 2 runs (24 atoms, 112 k-points, spin-polarised): 39 s (bands at 35 k-points) and 59 s (bands at 68 k-points) on 16 vCPUs (AMD EPYC).", "r²SCAN single point with Berry-phase polarisation, 11 runs (24 atoms, 45 k-points, spin-polarised): 13 to 24 s each on 16 vCPUs (AMD EPYC), summing to 3.2 min.", "Together these used 2.9 vCPU-hours."]}}